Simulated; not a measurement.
{"formula": "K2SiAs2", "space_group": "Ibam", "property": "Seebeck coefficient against doping and temperature", "of": {"carriers": "electrons"}, "method": {"name": "Boltzmann equation at a constant relaxation time, on HSE06's bands with spin–orbit coupling, as our own script fitted them to its levels and r²SCAN's", "program": "The DFT code and BoltzTraP2 26.3.1", "known_error": "In our only tests with gaps over 1 eV in r²SCAN, on three oxides and TiCoSb, whose gaps reach 2.2 eV, it fell short of all 14 measured coefficients, typically by a third."}, "notes": ["BoltzTraP2 interpolated the bands from 386 k-points that symmetry leaves distinct, and misses further points near the edges by about 1 meV.", "Each mass is that of one parabolic band with as many electrons and the same conductivity or Seebeck coefficient.", "The values without an axis are for grains of all orientations side by side.", "While one sign of carrier conducts, the coefficient depends on how the relaxation time changes with energy, and not on its length. The second set of values has scattering in proportion to the density of states, which in doped crystals missed measurements by more, nearly always falling short, and sometimes had the wrong sign.", "Doping only moves the Fermi level in the static crystal's bands, which is crude at 10²¹ per cm³. Phonon drag and polarons are left out, and whether the crystal can be so doped or so heated isn't calculated.", "The remaining notes are on the crystal's structure and ground state.", "The gap in r²SCAN+rVV10 is typically 20 to 30% too narrow, by our tests."], "caution": "Some of these results are doubtful; see the notes after them.", "structure": {"cell": {"a": 6.932, "b": 13.216, "c": 6.323}, "sites": [["K", "8j", 0.1629, 0.3563, 0], ["Si", "4a", 0, 0, 0.25], ["As", "8j", 0.1688, 0.101, 0]], "relaxed_in": "r²SCAN+rVV10", "starting_structure": "a calculated one from the Materials Project"}, "values": {"net_doping_per_cm3": [1e+18, 1e+19, 1e+20, 1e+21], "seebeck_coefficient_microvolt_per_K": {"300 K": [-536, -340, -158, -52], "600 K": [-632, -435, -243, -101], "900 K": [-695, -497, -303, -138]}, "seebeck_coefficient_with_scattering_by_density_of_states_microvolt_per_K": {"300 K": [-484, -289, -114, 7], "600 K": [-570, -372, -180, -33], "900 K": [-624, -426, -232, -75]}, "seebeck_coefficient_by_axis_microvolt_per_K": {"a": {"300 K": [-529, -332, -149, -43], "600 K": [-619, -421, -229, -79], "900 K": [-672, -474, -279, -104]}, "b": {"300 K": [-542, -345, -160, -25], "600 K": [-623, -425, -231, -71], "900 K": [-676, -478, -282, -114]}, "c": {"300 K": [-540, -343, -162, -62], "600 K": [-642, -445, -254, -117], "900 K": [-711, -514, -320, -154]}}, "conductivity_over_relaxation_time_1e18_per_ohm_m_s": {"300 K": [0.036, 0.36, 3.5, 26], "600 K": [0.033, 0.33, 3.2, 25], "900 K": [0.029, 0.29, 2.8, 24]}, "conductivity_over_relaxation_time_by_axis_1e18_per_ohm_m_s": {"a": {"300 K": [0.036, 0.36, 3.4, 22], "600 K": [0.03, 0.3, 2.9, 20], "900 K": [0.024, 0.24, 2.3, 17]}, "b": {"300 K": [0.016, 0.16, 1.6, 11], "600 K": [0.014, 0.14, 1.4, 9.3], "900 K": [0.012, 0.12, 1.1, 8.4]}, "c": {"300 K": [0.056, 0.56, 5.6, 45], "600 K": [0.054, 0.54, 5.3, 47], "900 K": [0.05, 0.5, 5.0, 46]}}, "undoped_seebeck_coefficient_microvolt_per_K": {"900 K": -198}, "undoped_seebeck_coefficient_with_scattering_by_density_of_states_microvolt_per_K": {"900 K": -285}, "undoped_seebeck_coefficient_by_axis_microvolt_per_K": {"a": {"900 K": -964}, "b": {"900 K": -401}, "c": {"900 K": 34}}, "undoped_conductivity_over_relaxation_time_1e18_per_ohm_m_s": {"900 K": 0.00023}, "undoped_conductivity_over_relaxation_time_by_axis_1e18_per_ohm_m_s": {"a": {"900 K": 0.00012}, "b": {"900 K": 8.1e-05}, "c": {"900 K": 0.00048}}, "undoped_carriers_of_each_sign_per_cm3": {"900 K": 4700000000000000.0}, "fermi_level_above_the_conduction_band_bottom_eV": {"300 K": [-0.1, -0.03, 0.04, 0.22], "600 K": [-0.25, -0.13, 0.0, 0.2], "900 K": [-0.43, -0.25, -0.07, 0.17]}, "conductivity_mass_in_electron_masses": {"300 K": [0.79, 0.79, 0.8, 1.1], "600 K": [0.86, 0.86, 0.88, 1.1], "900 K": [0.98, 0.98, 1.0, 1.2]}, "seebeck_mass_in_electron_masses": {"300 K": [1.4, 1.4, 1.4, 1.7], "600 K": [1.5, 1.5, 1.5, 1.8], "900 K": [1.6, 1.6, 1.6, 1.8]}, "highest_power_factor_over_relaxation_time_1e10_W_per_m_K2_s": {"300 K": 8.9, "600 K": 26, "900 K": 45}, "doping_at_that_power_factor_per_cm3": {"300 K": 2e+20, "600 K": 1e+21, "900 K": 1e+21}, "seebeck_coefficient_at_that_power_factor_microvolt_per_K": {"300 K": -129, "600 K": -101, "900 K": -138}, "gap_of_these_bands_eV": 1.72}, "ground_state": {"method": "r²SCAN+rVV10", "program": "dft", "energy_above_hull_meV_per_atom": 0, "magnetic_order": "none"}, "notes_on_the_results": {"notes": ["The bands are r²SCAN's, corrected by a fit to HSE06's own levels at 37 k-points. Near the edges the fit misses a point that is left out of it by about 4 meV, on average.", "The bands have a gap of 1.72 eV, against a gap of 1.34 eV in r²SCAN with spin–orbit coupling.", "Within 0.3 eV of their bottom, the conduction bands have minima at a point near k = (0, 0, 0.61) (2 valleys). Here k is in the reciprocal axes of the conventional cell. Valleys with a barrier of under 15 meV between them count as one.", "The undoped values hang on the gap, and the coefficient above all on the assumption that electrons and holes have the same relaxation time. At 900 K they hold only for a perfect crystal, since a real one's defects can outnumber so few carriers. At 900 K the coefficient can be tens of μV/K off, since the sums count no state over 18 kT from the Fermi level. At 300 and 600 K the gap is too wide for the sums to give them.", "The highest power factor is sought among the dopings of 10¹⁷ to 10²¹ per cm³ that give the coefficient the carriers' own sign, and leave the Fermi level within 0.5 eV of the gap. At 600 and 900 K it is still rising at one of those limits."]}, "run_times": {"this_property": ["r²SCAN single point, 2 runs (10 atoms): 8 s (32 k-points) and 10 s (128 k-points) on 4 vCPUs (AMD EPYC).", "r²SCAN single point with band energies, 2 runs (10 atoms, 32 k-points): 8 s (bands at 11 k-points) and 14 s (bands at 61 k-points) on 4 vCPUs (AMD EPYC).", "r²SCAN+SOC single point with band energies, 8 runs (10 atoms, 32 k-points): from 6 s (bands at 15 k-points) to 32 s (bands at 105 k-points) on 16 vCPUs (AMD EPYC), summing to 2.5 min.", "Gaussian-process model of a hybrid's correction to the bands, 3 runs: 2 s each on 4 vCPUs (AMD EPYC), summing to 6 s.", "HSE06+SOC single point with band energies, 2 runs (10 atoms, 16 k-points, light settings): 70 s (bands at 13 k-points) and 98 s (bands at 18 k-points) on 16 vCPUs (AMD EPYC).", "BoltzTraP2, band interpolation and Boltzmann transport (10 atoms, 7 bands, 386 irreducible k-points): 4 s on 4 vCPUs (AMD EPYC).", "BoltzTraP2, band interpolation and search for valleys (10 atoms, 7 bands, 386 irreducible k-points): 3 s on 4 vCPUs (AMD EPYC).", "Together these used 88 vCPU-minutes."]}}